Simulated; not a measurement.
{"formula": "RbBeI3", "space_group": "C2/m", "property": "electric field gradients and quadrupole couplings", "method": {"name": "r²SCAN+rVV10", "program": "dft", "known_error": "In our tests on 74 crystals, 83 quadrupole couplings of various elements lay typically 10% from the measured ones, and within 25% four times in five, though small ones can be far off."}, "notes": ["The gradients are for atoms at rest. Vzz is the tensor's principal value of largest size. A coupling is the size of eQVzz/h, for the isotope's tabulated quadrupole moment Q (Stone, IAEA, INDC(NDS)-0833, 2021). A site's number counts its element's sites in the structure's order.", "Spin–orbit coupling is left out, which can move the gradients at and beside I. In our tests it moved some heavy elements' by next to nothing, and Bi's in Bi₂Se₃ by over half.", "The remaining notes are on the crystal's structure and ground state.", "The gap of a halide in r²SCAN+rVV10 is typically 25 to 35% too narrow, by our tests.", "With spin–orbit coupling a gap in r²SCAN+rVV10 is usually too narrow, so it needn't be nearer the real one than the gap without."], "structure": {"cell": {"a": 12.401, "b": 10.182, "c": 5.948, "beta": 93.21}, "sites": [["Rb", "4i", 0.1711, 0, 0.7513], ["Be", "4g", 0, 0.3445, 0], ["I", "4i", 0.3957, 0, 0.2172], ["I", "8j", 0.1179, 0.2158, 0.2403]], "relaxed_in": "r²SCAN+rVV10", "starting_structure": "a calculated one from the Alexandria database"}, "values": {"sites": {"Rb": {"Vzz_1e21_V_per_m2": 1.49, "asymmetry": 0.46, "isotope": "87Rb", "quadrupole_coupling_size_MHz": 4.83, "highest_NQR_line_MHz": 2.5}, "Be": {"Vzz_1e21_V_per_m2": -0.157, "asymmetry": 0.71, "isotope": "9Be", "quadrupole_coupling_size_MHz": 0.201, "highest_NQR_line_MHz": 0.108}, "I1": {"Vzz_1e21_V_per_m2": -32.5, "asymmetry": 0.06, "Vzz_axis": "at 90° to its shortest bond (to Be)", "isotope": "127I", "quadrupole_coupling_size_MHz": 541, "highest_NQR_line_MHz": 162}, "I2": {"Vzz_1e21_V_per_m2": 30.8, "asymmetry": 0.2, "Vzz_axis": "towards a neighbouring Be", "isotope": "127I", "quadrupole_coupling_size_MHz": 512, "highest_NQR_line_MHz": 152}}}, "ground_state": {"method": "r²SCAN+rVV10", "program": "dft", "energy_above_hull_meV_per_atom": 6, "magnetic_order": "none"}, "notes_on_the_results": {"notes": ["By Löwdin's projections, I1's p orbital along the axis of Vzz holds 1.89 electrons, and the two across it 1.62 each on average; I2's p orbital along the axis of Vzz holds 1.60 electrons, and the two across it 1.90 each on average. These counts move charge from anions to cations, so they compare only between sites with like neighbours, and to about 0.03 electron. In our tests such counts followed large changes of a gradient, but not always those of about 10%."]}, "run_times": {"this_property": ["r²SCAN+rVV10 single point with electric field gradients (10 atoms, 120 k-points): 12 s on 16 vCPUs (Intel Xeon).", "r²SCAN+rVV10 single point (10 atoms, 120 k-points): 19 s on 16 vCPUs (Intel Xeon).", "Together these used 8.3 vCPU-minutes."]}}